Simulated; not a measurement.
{"formula": "TiTaRh6", "space_group": "P4/mmm", "property": "plasma frequency and Fermi velocity", "method": {"name": "r²SCAN", "program": "The DFT code and BoltzTraP2 26.3.1", "known_error": "In our tests on 28 metals, its plasma frequencies missed the measured ones by 13% in the median and were mostly too high, most of all in the magnets Fe and FeSn, at 1.7 and 2.6 times the measured."}, "notes": ["BoltzTraP2 interpolated the bands from 7776 irreducible k-points. The sums over the Fermi surface are at 300 K, without spin–orbit coupling. The plasma frequency is Drude's, unscreened. All electrons are taken to have one mean free path λ, which isn't calculated. Correlations that make electrons heavier are left out."], "values": {"plasma_frequency_eV": 5.84, "rms_fermi_velocity_1e5_m_per_s": 5.81, "resistivity_times_mean_free_path_1e-16_ohm_m2": 8.9, "lowest_plasma_frequency_eV": 5.79, "highest_plasma_frequency_eV": 5.86, "resistivity_times_mean_free_path_along_best_axis_1e-16_ohm_m2": 8.88, "resistivity_times_mean_free_path_along_worst_axis_1e-16_ohm_m2": 8.91}, "structure": {"cell": {"a": 5.434, "c": 3.843}, "sites": [["Ti", "1a", 0, 0, 0], ["Ta", "1c", 0.5, 0.5, 0], ["Rh", "2f", 0, 0.5, 0], ["Rh", "4k", 0.249, 0.249, 0.5]], "relaxed_in": "r²SCAN", "starting_structure": "a calculated one from the Alexandria database"}, "ground_state": {"method": "r²SCAN", "program": "dft", "energy_above_hull_meV_per_atom": 0, "magnetic_order": "none"}, "notes_on_the_results": {"notes": ["The plasma frequency is 5.86 eV in the ab plane and 5.79 along c, with a root mean square of 5.84. On their own k-mesh, these sums have 0.55 states per eV and atom at the Fermi level.", "The resistivity times λ is 8.91 × 10⁻¹⁶ Ω m² in the ab plane and 8.88 along c, with a harmonic mean of 8.90."]}, "run_times": {"this_property": ["r²SCAN single point with band energies, 2 runs (8 atoms, 350 k-points): 16 s (bands at 80 k-points) and 18 s (bands at 180 k-points) on 4 vCPUs (AMD EPYC).", "r²SCAN single point with band energies, 17 runs (8 atoms, 350 k-points): from 9 s (bands at 440 k-points) to 22 s (bands at 1,111 k-points) on 16 vCPUs (AMD EPYC), summing to 4.3 min.", "BoltzTraP2, band interpolation and Boltzmann transport, 5 runs (8 atoms, 7 bands): from 5 s (80 irreducible k-points) to 78 s (2,873 irreducible k-points) on 4 vCPUs (AMD EPYC), summing to 1.9 min.", "BoltzTraP2, band interpolation and Boltzmann transport (8 atoms, 7 bands, 7,776 irreducible k-points): 5.2 min on 32 vCPUs (AMD EPYC).", "Together these used 4.1 vCPU-hours."]}}